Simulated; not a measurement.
{"fragment": "CNH2", "formula": "CH2N", "face": "MnP-type RhSi(011)", "about": "Part of a network of reactions for the thermal atomic layer deposition of RhSi on itself. The slab was cut from the crystal at rev-vdW-DF2's lattice (a = 5.570, b = 3.107, c = 6.393 Å), and is 7.0 Å thick, with its lowest 50% of atoms held and Si outermost. In rev-vdW-DF2 it had the lowest surface energy of 38 endings of 9 low-index faces that aren't polar, each in its smallest cell, at chemical potentials midway between those of the film's equilibria with its two neighbouring solids. In rev-vdW-DF2's tests of this slab with Cl, CO and an adatom, a finer k-mesh than the energies' moved an energy of adsorption by up to 0.02 eV (1.2%), and more held layers by 0.05 eV (3.8%), where the percentages are of those energies' mean size. The film is taken to be this form of the crystal, though it may grow in another, or be amorphous.", "method": "Plane-wave PAW DFT. rev-vdW-DF2 made the structures and vibrations, from starts that learned potentials proposed, and r²SCAN+rVV10, optB88-vdW and RPBE are single points on those structures. optB88-vdW is close kin to rev-vdW-DF2, so their agreement shows little, and RPBE has no dispersion, so it binds large fragments too weakly. A star marks what is adsorbed. Each fragment is alone in its cell on a clean face, where a film that grows is crowded and rough. Energies are electronic, with no zero-point energy unless they say so. The slab is Rh48Si48, with its lowest 48 atoms held, in a cell of 1.58 nm² by 22.5 Å, with a dipole correction. Its k-mesh is 2×2 shifted for structures and 2×2 shifted for energies, which are extrapolated from a Gaussian smearing of 0.2 eV. Each energy had a search for lower electronic states. rev-vdW-DF2's also tested for a magnet, and the other methods have spin only where it found one. Free molecules and solids were relaxed in rev-vdW-DF2 too, in cells and meshes of their own, and each method has one cutoff for them and the slab. Atoms count as bonded within 1.22 times the sum of their covalent radii plus 0.1 Å, and hollows of different stacking aren't told apart. Wavenumbers are with the slab held still, so by the reduced mass the stretch of a bond to one of its atoms is too low, by up to about half where that atom is much the lighter.", "search": "The learned potential PET-MAD relaxed 40 starts, which were made by docking it at random sites. It then tried 16 changes to the lowest. Another learned potential relaxed 96 more starts. DFT relaxed 5 of the proposed structures.", "known_errors": ["Against 9 binding energies of H, O and small molecules on Ru, Rh and Ir, derived from measurements, the mean absolute error was 0.33 eV (29% of the mean size) in rev-vdW-DF2, 0.49 (43%) in r²SCAN+rVV10, 0.33 (29%) in optB88-vdW and 0.29 (25%) in RPBE. In rev-vdW-DF2, all of them were too strong. RPBE's error is mostly that of NH₃ and two alkanes, which it binds too weakly or not at all. In rev-vdW-DF2, 7 differences between them of over 0.2 eV (0.61 on average) were 25% off, and 100% had the right sign. So rev-vdW-DF2 missed our pass mark (0.2 eV and 25%, with differences under 50% off and 85% right in sign). Trends between faces are barely tested. No measured case had a halogen, a precursor or a large ligand, or was on Mo or a compound.", "A random 75 early fragments were searched again, about three times as hard and from another seed. In rev-vdW-DF2 that found a state over 0.1 eV lower (3% of a mean formation energy) in 6 of them, by at most 0.8 eV. The larger ones among them had had about 50 to 65 starts on PET-MAD, where later ones have 112."], "formation_energy_eV": {"reaction": "CH4(g) + NH3(g) → CNH2* + 2.5 H2(g)", "rev-vdW-DF2": 1.97, "r²SCAN+rVV10": 2.17, "optB88-vdW": 1.96, "RPBE": 2.59, "range": "0.63 eV, 29% of their mean size (0.21 eV without RPBE)", "signs": "agree"}, "in_rev-vdW-DF2": {"bonded": "C to 1 Rh and 1 Si", "bonds_to_the_slab_Å": {"C1–Si(s)": [1.84], "C1–Rh(s)": [2.0]}, "own_bonds_Å": {"C1–N2": 1.31, "N2–H3": 1.02, "N2–H4": 1.02}, "bader_charge_e": -0.51, "bader_charges_e": {"C1": -0.18, "N2": -1.15, "H3": 0.41, "H4": 0.41}, "work_function_eV": {"clean": 4.84, "with_it": 4.18}, "d_band_centre_of_the_bonded_atoms_when_clean_eV": -2.06, "largest_move_of_a_slab_atom_Å": 0.25, "wavenumbers_cm-1": "72 170 367 411 505 560 616 1136 1456 1590 3354 3461", "poses_and_their_eV_above_it_on_the_structures_mesh": [["C to 1 Rh and 1 Si", 0.0], ["C to 1 Rh and 1 Si", 0.05], ["C to 2 Rh", 0.17], ["C to 2 Rh and 1 Si", 0.18], ["C to 2 Rh and 2 Si; N to 1 Si", 0.52]], "structure_Å": "C1 0.00 0.00 1.12; N2 0.54 0.12 2.30; H3 0.09 -0.25 3.14; H4 1.45 0.58 2.42; Rh(s) 0.50 0.68 -0.70; Si(s) -1.52 -0.54 0.22"}, "run_times": ["a search for a fragment's poses with the learned potential PET-MAD (100 atoms): 302 s on 16 vCPUs (Intel Xeon).", "relaxations with a learned potential, and not DFT (100 atoms): 11 s on one shared H100.", "rev-vdW-DF2 relaxation of a slab, 6 runs (96 to 100 atoms): 34 to 294 s each on 16 vCPUs (AMD EPYC, Intel Xeon).", "rev-vdW-DF2 single point on a slab, with a search for lower electronic states, 3 runs (96 to 100 atoms): 20 to 727 s each on 16 vCPUs (AMD EPYC, Intel Xeon).", "r²SCAN+rVV10 single point on a slab, with a search for lower electronic states, 2 runs (96 to 100 atoms): 98 to 186 s each on 16 vCPUs (AMD EPYC).", "optB88-vdW single point on a slab, with a search for lower electronic states, 2 runs (96 to 100 atoms): 34 to 95 s each on 16 vCPUs (AMD EPYC, Intel Xeon).", "RPBE single point on a slab, with a search for lower electronic states, 2 runs (96 to 100 atoms): 19 to 185 s each on 16 vCPUs (AMD EPYC, Intel Xeon).", "rev-vdW-DF2 force constants of an adsorbate by finite differences in the DFT code (100 atoms): 486 s on 16 vCPUs (AMD EPYC)."]}